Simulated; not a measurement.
{"formula": "Eu2Ir2GeC", "space_group": "Immm", "property": "electric field gradients and quadrupole couplings", "method": {"name": "r²SCAN", "program": "dft", "known_error": "These runs use the DFT code's usual PAW data, as the ground state did."}, "notes": ["The gradients are for atoms at rest. Vzz is the tensor's principal value of largest size. A coupling is the size of eQVzz/h, for the isotope's tabulated quadrupole moment Q (Stone, IAEA, INDC(NDS)-0833, 2021).", "Spin–orbit coupling is left out, which can move the gradients at and beside Eu and Ir. In our tests it moved some heavy elements' by next to nothing, and Bi's in Bi₂Se₃ by over half.", "We haven't compared a gradient at Eu with measurement, so the known error doesn't cover it.", "The gradients are those of the magnetic state, whose order, uneven filling of the orbitals or slight distortion can give a site a gradient or an asymmetry that the structure's symmetry forbids. Where it makes a site's atoms differ, the largest is given. An NQR line leaves out the hyperfine field of that order, which would split it.", "The remaining notes are on the crystal's structure and ground state.", "r²SCAN puts Eu's filled 4f levels too high, which narrows the gap of a compound of divalent Eu or closes it, and its volume can be 5% too small. It also binds trivalent Eu too weakly, by about 0.6 eV for each Eu atom beyond its usual error, in our test against measurement.", "r²SCAN can choose the wrong magnetic order in a metal."], "caution": "Some of these results are doubtful; see the notes after them.", "values": {"sites": {"Eu": {"Vzz_1e21_V_per_m2": -10.1, "asymmetry": 0.6, "isotope": "151Eu", "quadrupole_coupling_size_MHz": 221, "highest_NQR_line_MHz": 62.4}, "Ir": {"Vzz_1e21_V_per_m2": -45.2, "asymmetry": 0.64, "Vzz_axis": "along b (towards a neighbouring C)", "isotope": "191Ir", "quadrupole_coupling_size_MHz": 891, "highest_NQR_line_MHz": 475}, "Ge": {"Vzz_1e21_V_per_m2": 15.1, "asymmetry": 0.97, "isotope": "73Ge", "quadrupole_coupling_size_MHz": 71.7, "highest_NQR_line_MHz": 11.0}, "C": {"Vzz_1e21_V_per_m2": -4.21, "asymmetry": 0.08}}}, "structure": {"cell": {"a": 4.107, "b": 6.543, "c": 9.241}, "sites": [["Eu", "4i", 0, 0, 0.3091], ["Ir", "4g", 0, 0.2147, 0], ["Ge", "2b", 0, 0.5, 0.5], ["C", "2d", 0.5, 0, 0.5]], "relaxed_in": "r²SCAN", "starting_structure": "a calculated one, made by putting other elements into a structure from the Materials Project or the Crystallography Open Database and relaxing it with the learned potential PET-OMat"}, "ground_state": {"method": "r²SCAN", "program": "dft", "energy_above_hull_meV_per_atom": 0, "magnetic_order": "ferromagnetic"}, "notes_on_the_results": {"notes": ["By Löwdin's projections in the DFT code, Ir's d orbitals hold 7.92 electrons, and dxy + dx²−y² − (dxz + dyz)/2 − dz² is +0.44, with z along the axis of Vzz. These counts move charge from anions to cations, so they compare only between sites with like neighbours, and to about 0.03 electron. A positive imbalance makes Vzz more positive, but uneven p orbitals, which aren't counted, often outweigh it.", "The gradient at Ir is less sure than the known error says.", "At Eu, Ge and C, a coarser mesh of k-points may change the gradient by up to a quarter, or by 0.04 × 10²¹ V/m² where it is small.", "Where the asymmetry is near 1, Vzz's sign and axis say little."]}, "run_times": {"this_property": ["r²SCAN single point with electric field gradients (6 atoms, 3,200 k-points, spin-polarised): 70 s on 16 vCPUs (Intel Xeon).", "r²SCAN single point with electric field gradients on a coarser k-mesh as a check (6 atoms, 1,728 k-points, spin-polarised): 5.3 min on 4 vCPUs (Intel Xeon).", "r²SCAN single point (6 atoms, 768 k-points, spin-polarised): 35 s on 16 vCPUs (Intel Xeon).", "Together these used 49 vCPU-minutes."]}}